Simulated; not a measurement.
{"formula": "C10H14O2", "space_group": "P2_1/c", "property": "refractive index and optical absorption", "method": {"name": "r²SCAN+rVV10 by independent particles, moved to HSE06's gap, without excitons, local fields, phonons or spin–orbit coupling", "program": "dft", "known_error": "In our tests on three crystals of molecules or rare-gas atoms the refractive index was 6 to 9% too high, partly because their relaxed cells are denser than the measured ones."}, "notes": ["Local fields, which are strong in a molecule or a molecular ion, would lower the index most along its bonds, and can halve the birefringence, though they hardly changed a carbonate's.", "The onsets rest on HSE06's gap, which is too narrow in such crystals, and leave out excitons, which lower a real edge and so take back much of that error, or reverse it. In our two tests, that gap lay 0.3 and 0.4 eV above the measured edge of absorption.", "Coordinates of k are in the reciprocal axes of the conventional cell.", "The remaining notes are on the crystal's structure and ground state.", "In a crystal of molecules, the gap in r²SCAN+rVV10 was typically 35 to 45% narrower than by G₀W₀ in our tests."], "structure": {"cell": {"a": 6.361, "b": 8.733, "c": 9.098, "beta": 121.42}, "sites": [["C", "4e", 0.0372, 0.2456, 0.2581], ["C", "4e", 0.314, 0.582, 0.3632], ["C", "4e", 0.3445, 0.5919, 0.5261], ["C", "4e", 0.4294, 0.0239, 0.6584], ["C", "4e", 0.4694, 0.0103, 0.8352], ["H", "4e", 0.0549, 0.6582, 0.8297], ["H", "4e", 0.1311, 0.1761, 0.2092], ["H", "4e", 0.1711, 0.2111, 0.8855], ["H", "4e", 0.2264, 0.6645, 0.5491], ["H", "4e", 0.2398, 0.0578, 0.5645], ["H", "4e", 0.4585, 0.5858, 0.1137], ["H", "4e", 0.4456, 0.6082, 0.8434], ["O", "4e", 0.132, 0.656, 0.2209]], "relaxed_in": "r²SCAN+rVV10", "starting_structure": "a measured one from the Crystallography Open Database"}, "values": {"refractive_index_at_long_wavelengths": 1.7, "electronic_permittivity": 2.89, "refractive_index_at_589_nm": 1.74, "refractive_index_at_589_nm_by_polarisation": {"along b": 1.65, "at 10° from a": 1.71, "at 21° from c": 1.85}, "birefringence_at_long_wavelengths": 0.166, "birefringence_at_589_nm": 0.193, "abbe_number": 25, "onset_of_direct_absorption_at_1_per_μm_eV": 4.43, "onset_above_band_gap_eV": 0.03, "onset_of_direct_absorption_at_10_per_μm_eV": 4.56, "direct_absorption_at_589_nm_per_μm": 0, "efficiency_of_an_ideal_solar_cell_0.5_μm_thick_by_direct_absorption_percent": 0.0}, "ground_state": {"method": "r²SCAN+rVV10", "program": "dft", "energy_above_hull_meV_per_atom": 160, "magnetic_order": "none"}, "notes_on_the_results": {"notes": ["Every transition is moved up by 0.83 eV, which makes the least direct gap 4.41 eV, as in HSE06. That is also its band gap, to within 0.02 eV.", "The transition across r²SCAN+rVV10's least direct gap, at the zone-boundary point k = (0.5, 0, 0), is weak: its Kane energy 2|p|²/m is 0.97 eV, as a mean over polarisations. That is summed over the 2 transitions within about 0.03 eV of the lowest. The first transition at that point whose mean Kane energy is 1 eV or more lies 0.29 eV higher.", "Some polarisation reaches 1 per μm at 4.42 eV, and at 4.66 eV all of them do, a spread of 0.24 eV. The first polarisation lies at 4° from c and the last nearly perpendicular to the bc plane, 89° apart.", "Up to 11 eV, the mean ε₂, smoothed by 0.1 eV, has 6 peaks, of which the lowest in energy and the most prominent are 2.9 at 4.8 eV, 4.5 at 5.5 eV, 2.6 at 6.0 eV and 2.8 at 6.7 eV.", "The remaining notes are on the crystal's structure and ground state.", "Its volume ends 5% smaller than in the measured structure from which it began. The calculation leaves out thermal and zero-point expansion."]}, "run_times": {"this_property": ["HSE06 single point with band energies (52 atoms, 12 k-points, bands at 6 k-points): 26 s on 16 vCPUs (Intel Xeon).", "r²SCAN+rVV10 single point with independent-particle optics (52 atoms, 40 k-points, 180 bands, k·p interpolation between the k-points): 42 s on 16 vCPUs (Intel Xeon).", "r²SCAN+rVV10 single point with independent-particle optics (52 atoms, 40 k-points, 1 k-point for the optics, 75 empty bands): 13 s on 16 vCPUs (AMD EPYC).", "Together these used 22 vCPU-minutes."]}}